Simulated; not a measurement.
{"formula": "Y2Cu4GeSi3", "space_group": "P-4m2", "property": "Bader charges", "method": {"name": "r²SCAN, with Bader's analysis of the density", "program": "our DFT code", "known_error": "In our tests on over 100 crystals, our DFT code's and VASP's mean charges of an element differed by 0.01 e in the median, and by about 0.3 e at most, in perchlorates, where our DFT code's match a calculation with all the electrons."}, "notes": ["Sites are numbered by element in the order of the structure's list, and are given only where an element's atoms differ by 0.05 e or more.", "A Bader charge is not an oxidation state: in a salt it's usually smaller, and in an alloy it also counts how the atoms share the space.", "Our own script averages the atoms' charges, and gives any maximum of the density on a bond between two like atoms of a non-metal or metalloid to those atoms.", "Electrons between the atoms, as in an electride, count as an atom's unless the density has a maximum there."], "structure": {"cell": {"a": 4.013, "c": 9.89}, "sites": [["Y", "2g", 0, 0.5, 0.2435], ["Cu", "1a", 0, 0, 0], ["Cu", "1b", 0.5, 0.5, 0], ["Cu", "2g", 0, 0.5, 0.6367], ["Ge", "1c", 0.5, 0.5, 0.5], ["Si", "1d", 0, 0, 0.5], ["Si", "2g", 0, 0.5, 0.8704]], "relaxed_in": "r²SCAN", "starting_structure": "a calculated one from the Alexandria database"}, "values": {"mean_charges_e": {"Y": 1.73, "Cu": -0.48, "Ge": -0.32, "Si": -0.41}, "charges_of_unlike_sites_e": {"Cu1": -0.39, "Cu2": -0.38, "Cu3": -0.57, "Si1": -0.24, "Si2": -0.5}, "mean_basin_volumes_Å3": {"Y": 15.1, "Cu": 14.6, "Ge": 17.8, "Si": 17.6}}, "ground_state": {"method": "r²SCAN", "program": "our DFT code", "energy_above_hull_meV_per_atom": 73, "magnetic_order": "none"}, "run_times": {"this_property": ["Our DFT code, r²SCAN single point with Bader charges (10 atoms, 588 k-points): 34 s on 4 vCPUs (AMD EPYC)."]}}